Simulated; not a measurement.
{"formula": "Ba2MnPd4As3", "space_group": "P-4m2", "property": "Bader charges", "method": {"name": "r²SCAN, with Bader's analysis of the density", "program": "our DFT code", "known_error": "In our tests on over 100 crystals, our DFT code's and VASP's mean charges of an element differed by 0.01 e in the median, and by about 0.3 e at most, in perchlorates, where our DFT code's match a calculation with all the electrons."}, "notes": ["Sites are numbered by element in the order of the structure's list, and are given only where an element's atoms differ by 0.05 e or more.", "A Bader charge is not an oxidation state: in a salt it's usually smaller, and in an alloy it also counts how the atoms share the space.", "Our own script averages the atoms' charges, and gives any maximum of the density on a bond between two like atoms of a non-metal or metalloid to those atoms.", "Electrons between the atoms, as in an electride, count as an atom's unless the density has a maximum there.", "The remaining notes are on the crystal's structure and ground state.", "r²SCAN can give a metal moments that are too large, or that the real one lacks, and can choose the wrong order."], "values": {"mean_charges_e": {"Ba": 1.27, "Mn": 0.76, "Pd": -0.48, "As": -0.46}, "charges_of_unlike_sites_e": {"Pd1": -0.27, "Pd2": -0.27, "Pd3": -0.69, "As1": -0.51, "As2": -0.43}, "mean_basin_volumes_Å3": {"Ba": 24.4, "Mn": 14.6, "Pd": 20.7, "As": 21.5}}, "structure": {"cell": {"a": 4.492, "c": 10.441}, "sites": [["Ba", "2g", 0, 0.5, 0.2552], ["Mn", "1a", 0, 0, 0], ["Pd", "1c", 0.5, 0.5, 0.5], ["Pd", "1d", 0, 0, 0.5], ["Pd", "2g", 0, 0.5, 0.8763], ["As", "1b", 0.5, 0.5, 0], ["As", "2g", 0, 0.5, 0.6241]], "relaxed_in": "r²SCAN", "starting_structure": "a calculated one from the Alexandria database"}, "ground_state": {"method": "r²SCAN", "program": "our DFT code", "energy_above_hull_meV_per_atom": 92, "magnetic_order": "antiferromagnetic"}, "run_times": {"this_property": ["Our DFT code, r²SCAN single point with Bader charges (20 atoms, 243 k-points, spin-polarised): 66 s on 16 vCPUs (Intel Xeon)."]}}